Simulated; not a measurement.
{"material": "amorphous SiO₂/largely crystalline HfO₂ with an oxide layer of 50% Dy and 50% Nd", "family": "dipole layers between amorphous silica and largely crystalline hafnia", "design": {"dopant": "Dy", "codopant": "Nd", "share": 50}, "added_cations_1e14_per_cm2": {"Dy": 3.63, "Nd": 3.63}, "method": "Learned potentials made this structure. NEP89 quenched the two films, and PET-MAD relaxed them, and then, with every mass set to 25 u, melted the middle of the stack at 5000 K, held it at 3200 K for 4.5 ps, cooled it to 1400 K in 9 ps and then to 100 K, and relaxed it. r²SCAN in our DFT code at 500 eV (PAW, Γ point, dipole correction) then relaxed it for up to 12 steps, towards 0.12 eV/Å. Atoms tagged 0 stayed where the potentials put them, and those tagged 2 moved as one body. The undoped stacks' and crystalline oxides' values were calculated beforehand in our DFT code, with the same PAW files. A threshold shift is the vacuum step of a blank, which is the same stack with a layer of HfO₂, less this stack's. The learned potential is poor for open 4f shells, so it melted Y in place of Dy, and only the DFT relaxation tells the two apart. There Dy is trivalent, with its 4f electrons held in the core, so their levels are left out of the gap. The learned potential is poor for open 4f shells, so it melted La in place of Nd, and only the DFT relaxation tells the two apart. There Nd is trivalent, with its 4f electrons held in the core, so their levels are left out of the gap.", "check_against_measurements": "This method missed its check: for six elements, differences between mean shifts were 0.32 V off, where 0.25 was allowed and predicting no change gives 0.44. That supports a large change's direction, and not its size. The other quantities are unchecked. Measured with Dy alone, in other stacks: about −0.25 V from a 1 nm cap, of which an unknown share reached the interface (Van Elshocht et al., Journal of Vacuum Science and Technology B 27, 209, 2009). No measured shift was compared for Nd.", "limits": "There is no silicon channel, gate metal or fixed charge, and the layer was put at the interface by hand. The potentials have no explicit long-range electrostatics. PET-MAD's energies favour large dipoles more than r²SCAN's do, so it probably exaggerates differences between layers. The slab's free faces can set its gap. The melt's height is fixed by an assumed volume for each oxide, which the added thickness mostly repeats.", "note": "This is one small glass. Its step scatters from glass to glass by 0.6 to 1.2 V, depending on the layer, so only the mean of many is a prediction. A state's shares are as our DFT code divides it among the atoms, and another division would give other shares.", "caution": "Some of these results are doubtful; see the notes after them.", "zero_of_the_shifts": "The blank only adds HfO₂ to HfO₂, which should shift nothing, yet its vacuum step lies 0.26 ± 0.05 V from that of the stack with no layer, for an unknown cause. So the zero of these shifts is unsure by about that much, and those from the blank were mostly more negative than the measured ones.", "threshold_shift_of_all_cells_V": {"mean": -0.592, "standard_error": 0.069, "cells": 128, "mean_from_the_stack_with_no_layer": -0.327}, "r2SCAN": {"vacuum_step_hafnia_less_silica_eV": -1.419, "slab_gap_eV": 4.081, "highest_filled_state_shares": {"O": 0.93, "Si": 0.0, "Hf": 0.01, "Dy": 0.0, "Nd": 0.05}, "lowest_empty_state_shares": {"O": 0.4, "Si": 0.0, "Hf": 0.59, "Dy": 0.0, "Nd": 0.0}, "threshold_shift_V": 0.274, "largest_force_left_eV_per_angstrom": 0.117, "dopants": {"Dy": {"effective_coordination_number": 5.21, "oxygen_bond_angstrom": 2.232, "share_of_its_oxygens_on_Si": 0.35, "share_of_its_oxygens_on_Hf": 0.65}, "Nd": {"effective_coordination_number": 5.09, "oxygen_bond_angstrom": 2.357, "share_of_its_oxygens_on_Si": 0.4, "share_of_its_oxygens_on_Hf": 0.55}}, "Si_O_Si_bridges": 43, "oxygens_on_one_Si": 10, "O_O_bonds": 0}, "structure_from_the_learned_potentials": {"cell_angstrom": [10.5, 10.5, 29.0], "elements": "O O O O O O O O O Si O O Si Si O Si Si Si O O O O O O O Si O O O O O Si O O O O O O O O O O Si Si Si O Si O O O Si O O O Si Si O O Si Si Si O Si O Si Si O O Si O Si Si O Hf O O Hf Hf Hf O O Hf Hf O O O O Hf O O O O Hf Hf Hf Hf Hf O O O O Hf Hf O O O Hf O Hf O O O Hf Hf O O Hf O O Hf O Hf O O O Hf Hf O O O O O O Hf O O O O O O O O O O Dy O O Nd Dy O O O O Dy Dy O O O O O O Nd Nd Nd", "tags": "01101110110101000101001000100111001000011100110111111101000100000100111121112212122111121122111111222112222212221121222222121221111122122212111111111111111111111111", "positions_angstrom": [[2.528, 2.356, 7.599], [2.528, 8.655, 10.386], [8.98, 10.33, 10.588], [9.384, 2.866, 5.326], [0.702, 4.029, 11.563], [10.452, 1.532, 12.086], [9.82, 6.181, 12.147], [5.701, 1.542, 7.984], [4.167, 1.773, 10.125], [1.462, 7.687, 9.721], [9.777, 0.232, 5.596], [1.387, 6.235, 10.472], [1.121, 2.605, 8.373], [2.069, 3.187, 16.219], [4.651, 5.591, 5.056], [5.046, 5.304, 8.21], [5.757, 1.38, 6.371], [9.102, 9.104, 9.532], [10.267, 6.33, 7.412], [6.628, 3.799, 12.813], [6.161, 8.542, 7.714], [0.676, 4.146, 8.216], [3.898, 7.718, 12.423], [8.3, 8.687, 6.044], [2.06, 7.514, 8.197], [2.782, 2.344, 5.98], [2.54, 2.191, 12.152], [6.246, 7.569, 5.271], [6.214, 5.723, 7.179], [3.643, 10.304, 11.926], [10.438, 8.226, 9.858], [0.06, 5.406, 10.962], [2.756, 3.814, 5.292], [6.211, 10.37, 5.897], [6.661, 2.317, 10.442], [10.495, 1.789, 7.531], [9.468, 9.701, 8.05], [2.093, 6.323, 5.887], [4.251, 1.66, 5.758], [5.219, 8.884, 10.306], [1.216, 2.092, 9.875], [7.723, 8.18, 9.642], [6.706, 8.83, 6.217], [8.045, 3.649, 5.912], [3.879, 8.82, 11.273], [7.071, 3.902, 16.254], [3.29, 5.213, 5.875], [9.435, 9.92, 13.204], [3.356, 2.154, 16.108], [5.268, 6.576, 9.254], [3.885, 1.372, 11.674], [5.324, 3.964, 9.052], [7.89, 1.432, 12.493], [5.178, 6.308, 14.694], [1.117, 7.121, 6.926], [6.641, 2.387, 12.082], [1.428, 1.684, 5.331], [7.371, 4.934, 5.084], [9.78, 4.975, 8.178], [1.082, 2.457, 11.441], [6.162, 5.963, 5.573], [6.855, 2.518, 5.936], [9.676, 9.382, 6.479], [8.59, 4.231, 7.352], [10.389, 1.69, 5.9], [6.111, 8.015, 9.245], [3.717, 4.89, 7.405], [0.492, 8.458, 6.234], [9.171, 0.496, 12.073], [9.471, 5.216, 9.752], [5.466, 2.387, 9.35], [9.678, 5.957, 13.764], [3.536, 9.1, 23.944], [1.044, 6.521, 16.428], [0.02, 4.718, 16.569], [1.669, 3.088, 17.884], [1.787, 2.699, 23.514], [1.788, 7.948, 23.511], [10.448, 4.308, 18.543], [7.039, 6.659, 23.88], [6.828, 8.97, 16.553], [3.536, 5.284, 22.413], [5.287, 7.947, 23.512], [1.65, 5.752, 18.316], [5.446, 5.698, 18.131], [5.188, 1.729, 12.581], [6.96, 5.541, 20.284], [0.041, 0.034, 22.413], [9.149, 4.454, 14.051], [2.673, 4.665, 15.982], [0.035, 3.85, 23.937], [5.286, 9.414, 22.124], [1.792, 1.704, 19.776], [5.318, 1.806, 19.842], [5.279, 6.869, 19.826], [0.179, 9.538, 18.215], [7.05, 4.232, 18.316], [5.354, 0.422, 18.334], [0.038, 6.66, 23.88], [3.538, 1.41, 23.886], [1.788, 4.164, 22.122], [6.903, 9.561, 18.481], [3.542, 9.599, 18.642], [8.789, 9.418, 22.12], [1.789, 1.437, 21.932], [8.79, 6.689, 21.926], [8.787, 2.697, 23.506], [0.038, 9.102, 23.938], [8.828, 1.547, 19.748], [7.034, 3.848, 23.933], [5.284, 1.435, 21.926], [7.038, 1.408, 23.877], [8.8, 6.784, 19.891], [1.786, 7.061, 19.859], [5.287, 6.686, 21.928], [8.747, 10.429, 18.356], [5.285, 2.698, 23.507], [8.786, 4.167, 22.119], [8.793, 1.438, 21.924], [0.037, 5.283, 22.412], [1.79, 6.686, 21.928], [7.037, 0.032, 22.411], [0.12, 0.267, 20.144], [3.537, 3.851, 23.939], [10.161, 7.876, 16.955], [7.036, 5.284, 22.411], [3.537, 0.033, 22.417], [10.388, 8.048, 19.73], [3.526, 0.336, 20.264], [8.718, 5.505, 18.374], [3.576, 5.626, 20.205], [5.352, 3.012, 18.108], [1.79, 9.412, 22.12], [8.788, 7.95, 23.508], [7.03, 0.321, 20.274], [3.537, 6.659, 23.883], [0.038, 1.409, 23.883], [5.285, 4.165, 22.117], [1.949, 8.374, 18.201], [7.038, 9.1, 23.937], [7.124, 2.825, 19.884], [3.892, 9.836, 16.436], [0.036, 5.53, 20.295], [7.219, 8.029, 19.709], [4.884, 7.835, 16.192], [0.095, 10.356, 16.322], [8.898, 2.883, 18.082], [9.222, 2.683, 15.581], [2.083, 0.334, 15.774], [0.079, 2.79, 19.968], [1.9, 0.406, 18.152], [2.739, 7.352, 15.642], [3.492, 2.826, 19.908], [3.597, 4.407, 18.349], [6.98, 5.151, 14.428], [1.047, 2.368, 15.284], [8.459, 6.884, 14.324], [3.508, 8.136, 20.161], [5.118, 8.31, 18.35], [0.637, 6.332, 14.387], [7.674, 0.996, 15.535], [8.775, 9.216, 15.237], [5.643, 1.539, 16.154], [3.11, 6.09, 13.754]]}, "structure_after_r2SCAN": {"cell_angstrom": [10.5, 10.5, 29.0], "elements": "O O O O O O O O O Si O O Si Si O Si Si Si O O O O O O O Si O O O O O Si O O O O O O O O O O Si Si Si O Si O O O Si O O O Si Si O O Si Si Si O Si O Si Si O O Si O Si Si O Hf O O Hf Hf Hf O O Hf Hf O O O O Hf O O O O Hf Hf Hf Hf Hf O O O O Hf Hf O O O Hf O Hf O O O Hf Hf O O Hf O O Hf O Hf O O O Hf Hf O O O O O O Hf O O O O O O O O O O Dy O O Nd Dy O O O O Dy Dy O O O O O O Nd Nd Nd", "tags": "01101110110101000101001000100111001000011100110111111101000100000100111121112212122111121122111111222112222212221121222222121221111122122212111111111111111111111111", "positions_angstrom": [[2.528, 2.356, 7.599], [2.557, 8.63, 10.427], [9.008, 10.316, 10.538], [9.384, 2.866, 5.326], [0.752, 3.978, 11.503], [10.452, 1.506, 12.073], [9.944, 6.152, 12.128], [5.701, 1.542, 7.984], [4.194, 1.769, 10.12], [1.497, 7.671, 9.729], [9.777, 0.232, 5.596], [1.442, 6.188, 10.408], [1.121, 2.605, 8.373], [2.448, 3.03, 16.028], [4.651, 5.591, 5.056], [5.046, 5.304, 8.21], [5.757, 1.38, 6.371], [9.13, 9.071, 9.519], [10.267, 6.33, 7.412], [6.846, 3.737, 12.737], [6.161, 8.542, 7.714], [0.676, 4.146, 8.216], [4.051, 7.695, 12.388], [8.3, 8.687, 6.044], [2.06, 7.514, 8.197], [2.782, 2.344, 5.98], [2.558, 2.134, 12.13], [6.246, 7.569, 5.271], [6.214, 5.723, 7.179], [3.733, 10.284, 11.945], [10.47, 8.201, 9.846], [0.126, 5.366, 10.922], [2.756, 3.814, 5.292], [6.211, 10.37, 5.897], [6.709, 2.275, 10.4], [10.495, 1.789, 7.531], [9.468, 9.701, 8.05], [2.093, 6.323, 5.887], [4.251, 1.66, 5.758], [5.253, 8.906, 10.27], [1.229, 2.035, 9.854], [7.753, 8.145, 9.619], [6.706, 8.83, 6.217], [8.045, 3.649, 5.912], [3.94, 8.806, 11.262], [7.458, 3.69, 16.108], [3.29, 5.213, 5.875], [9.542, 9.79, 13.096], [3.754, 2.024, 15.877], [5.276, 6.575, 9.254], [3.929, 1.357, 11.663], [5.335, 3.963, 9.053], [7.885, 1.275, 12.46], [5.513, 6.162, 14.531], [1.117, 7.121, 6.926], [6.721, 2.319, 12.034], [1.428, 1.684, 5.331], [7.371, 4.934, 5.084], [9.78, 4.975, 8.178], [1.102, 2.402, 11.419], [6.162, 5.963, 5.573], [6.855, 2.518, 5.936], [9.676, 9.382, 6.479], [8.59, 4.231, 7.352], [10.389, 1.69, 5.9], [6.138, 8.006, 9.237], [3.717, 4.89, 7.405], [0.492, 8.458, 6.234], [9.214, 0.413, 12.041], [9.484, 5.198, 9.755], [5.488, 2.384, 9.344], [9.987, 5.839, 13.732], [3.97, 8.925, 23.749], [1.433, 6.365, 16.284], [0.432, 4.533, 16.41], [2.101, 2.916, 17.701], [2.221, 2.524, 23.319], [2.222, 7.773, 23.316], [10.877, 4.122, 18.374], [7.473, 6.484, 23.685], [7.246, 8.767, 16.377], [3.97, 5.109, 22.218], [5.722, 7.772, 23.317], [2.073, 5.57, 18.141], [5.882, 5.493, 17.96], [5.225, 1.776, 12.558], [7.392, 5.353, 20.098], [0.475, -0.14, 22.218], [9.476, 4.32, 13.966], [3.032, 4.517, 15.774], [0.469, 3.675, 23.742], [5.72, 9.24, 21.929], [2.224, 1.528, 19.58], [5.745, 1.614, 19.657], [5.711, 6.684, 19.625], [0.614, 9.359, 18.032], [7.474, 4.051, 18.167], [5.789, 0.238, 18.14], [0.472, 6.485, 23.685], [3.973, 1.235, 23.691], [2.222, 3.989, 21.927], [7.328, 9.371, 18.284], [3.963, 9.422, 18.449], [9.224, 9.244, 21.925], [2.224, 1.262, 21.737], [9.225, 6.514, 21.731], [9.221, 2.522, 23.312], [0.472, 8.927, 23.743], [9.263, 1.352, 19.551], [7.469, 3.673, 23.738], [5.718, 1.26, 21.731], [7.473, 1.234, 23.682], [9.239, 6.613, 19.695], [2.219, 6.884, 19.673], [5.721, 6.512, 21.733], [9.177, 10.224, 18.175], [5.72, 2.523, 23.312], [9.221, 3.992, 21.924], [9.227, 1.264, 21.729], [0.471, 5.108, 22.217], [2.224, 6.511, 21.733], [7.472, -0.143, 22.216], [0.558, 0.086, 19.95], [3.972, 3.676, 23.744], [10.537, 7.689, 16.833], [7.47, 5.109, 22.216], [3.972, -0.142, 22.222], [10.826, 7.866, 19.554], [3.967, 0.156, 20.07], [9.142, 5.307, 18.202], [4.008, 5.44, 20.01], [5.776, 2.816, 17.939], [2.224, 9.237, 21.925], [9.223, 7.775, 23.313], [7.453, 0.133, 20.081], [3.971, 6.484, 23.688], [0.472, 1.234, 23.688], [5.719, 3.99, 21.922], [2.376, 8.193, 18.024], [7.472, 8.925, 23.742], [7.558, 2.635, 19.706], [4.338, 9.737, 16.23], [0.461, 5.35, 20.11], [7.638, 7.835, 19.504], [5.287, 7.745, 15.972], [0.544, 10.119, 16.125], [9.342, 2.68, 17.899], [9.586, 2.547, 15.466], [2.497, 0.185, 15.55], [0.514, 2.604, 19.795], [2.335, 0.234, 17.949], [3.106, 7.235, 15.508], [3.917, 2.649, 19.718], [4.02, 4.219, 18.156], [7.316, 5.014, 14.367], [1.388, 2.184, 15.161], [8.819, 6.753, 14.404], [3.944, 7.961, 19.973], [5.526, 8.122, 18.143], [0.999, 6.173, 14.245], [8.102, 0.814, 15.484], [9.171, 9.077, 15.166], [6.028, 1.386, 16.048], [3.444, 5.976, 13.666]]}, "notes_on_the_results": {"known_limit": "Where our DFT code holds a lanthanide's 4f shell in the core, it uses pslibrary's PAW files with an added f projector. That projector was set by agreement with VASP, so a repeat in VASP isn't wholly independent. "}, "run_times": ["melt and quench of 2 cells with the learned potential PET-MAD, 64 runs (164 atoms): 3,372 to 6,911 s each on 4 vCPUs (AMD EPYC).", "r²SCAN relaxation in our DFT code, 128 runs (164 atoms): 130 to 1,704 s each on 16 vCPUs (AMD EPYC, Intel Xeon).", "HSE06 single point in our DFT code, 4 runs (164 atoms): 450 to 790 s each on 16 vCPUs (AMD EPYC)."]}